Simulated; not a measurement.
{"formula": "FeTe2", "space_group": "Pnnm", "property": "point defect", "of": {"defect": "O on Te's site"}, "method": {"name": "HSE06 supercell at one k-point, with the atoms held where r²SCAN left them after a search in PBEsol, and corrected for its size", "program": "VASP 6.6.1, with our DFT code for the band gap and the permittivities, and pydefect 0.10.1 for the correction", "known_error": "This sort of defect wasn't checked systematically, but donors' levels deeper than 0.1 eV were 0.3 eV from measured ones on average, and anion vacancies' 0.5 eV."}, "notes": ["Charges from +2 to −2 were calculated, in a supercell of 48 atoms whose images lie 10.5 Å apart. There, at one mean-value k-point, away from Γ, VASP relaxed 22 defect structures with PBEsol, and then, with r²SCAN, the best at each charge that the defect held. A relaxation stops, often at its first step in the second functional, once it is predicted to gain under 4 meV more in the first or 8 meV in the second, and that gain is counted. One that runs out of steps may have up to 50 meV left. The size correction (after Kumagai and Oba) uses a static permittivity of 21 to 32 by axis.", "Each charge's spin was chosen at a k-point that splits degenerate levels, and in PBEsol unless another came close there, so a higher one may be the true one. An electron that might trap itself beside it wasn't sought. Only the nearest neighbours are listed, so longer bonds may be left out.", "HSE06 may make the gap of a non-magnetic compound of Fe far too wide, as it does pyrite's by over 1 eV, so levels may lie nearer one edge or both than is given."], "caution": "Some of these results are doubtful; see the notes after them.", "structure": {"cell": {"a": 5.246, "b": 6.246, "c": 3.88}, "sites": [["Fe", "2a", 0, 0, 0], ["Te", "4g", 0.2241, 0.363, 0]], "relaxed_in": "r²SCAN", "starting_structure": "a calculated one from the Materials Project"}, "values": {"host_band_gap_eV": 1.09}, "ground_state": {"method": "r²SCAN", "program": "our DFT code", "energy_above_hull_meV_per_atom": 25, "magnetic_order": "none"}, "notes_on_the_results": {"notes": ["VASP then ran HSE06 on four of the defect's structures and on the perfect cell, with the atoms held. Those are the states that were stable in r²SCAN or might become so, and the hybrid hasn't tested any other charge. The valence-band top is the perfect cell's highest level, moved by r²SCAN's step from its k-point to the true top, and the gap of 1.1 eV is HSE06's by our DFT code. These values leave out spin–orbit coupling, which narrows the ground state's gap by 0.02 eV.", "As the Fermi level rises through the gap, the defect's charge seems to go from 0 to −1. (0/−1) isn't settled, and came out 0.53 eV above the valence-band top and 0.56 eV below the conduction-band bottom. No positive state was found to be stable in the gap.", "Counting from the valence-band top, the study from r²SCAN's energies, in the same gap, has (+1/−1) at 0.40 eV.", "At a charge of 0, with four unpaired electrons and 72% of the atoms' spin on two Fe, it has 2 Fe at 1.84 to 1.86 Å, where Te had 3 Fe at 2.56 Å and 1 Te at 2.91 Å (of which 1 Fe is now 3.02 Å away and 1 Te is now 3.23 Å away), and lies 0.5 Å off the site. At a charge of −1, with one unpaired electron and 76% of the atoms' spin on two Fe, it has 2 Fe at 1.79 to 1.99 Å, where Te had 3 Fe at 2.56 Å and 1 Te at 2.91 Å (of which 1 Fe is now 3.21 Å away and 1 Te is now 3.22 Å away), and lies 0.7 Å off the site.", "At a charge of −1, HSE06 leaves a force of 0.9 eV/Å, net of any in the perfect cell, on an atom, so that state might gain up to some tenths of an eV by relaxing.", "At a charge of 0 and −1 the host's own atoms have taken moments in the hybrid, which the runs without spin lack. That can make it far too stable, so these levels and energies can't be trusted. This method has missed carriers that trap themselves on low-spin Co in its oxides, so it may miss one on Fe here, and a level near a band edge may in truth be deeper.", "The remaining notes are on the crystal's structure and ground state.", "In r²SCAN, a gap as narrow as this crystal's is often half the real one, or less."]}, "run_times": {"this_property": ["Our DFT code, r²SCAN single point (6 atoms, 72 k-points): 6 s on 4 vCPUs (AMD EPYC).", "Our DFT code, HSE06 single point with band energies (6 atoms, 175 k-points, bands at 8 k-points): 2.1 min on 16 vCPUs (AMD EPYC).", "Our DFT code, r²SCAN single point with band energies (6 atoms, 180 k-points, bands at 4 k-points): 8 s on 4 vCPUs (AMD EPYC).", "Our DFT code, r²SCAN DFPT Γ-point phonons, permittivity and Born charges with their ground state (6 atoms, 200 k-points, further k-points of its own for the field's response): 41 s on 16 vCPUs (AMD EPYC).", "pydefect, finite-size charge corrections, 27 runs: 2 to 3 s each on 4 vCPUs, summing to 61 s.", "Its runs, timed or not, include those on the perfect crystal, and the semilocal search for the defect's structures."]}}